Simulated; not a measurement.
{"formula": "Cu5SnO4(BO3)2", "space_group": "P2_1/c", "property": "relaxed structure and formation energy", "method": {"name": "r²SCAN+U (U = 3 eV on Cu)", "program": "dft", "known_error": "On oxides, oxysalts and halides of mono- and divalent Cu in our tests, each left out of the fit of its elements' energies, it missed measured formation enthalpies by 0.02 eV per atom on average. Its competing phases and elements may have used any of our builds. Put on one zero, their energies agreed within 0.13 meV per atom in nine of ten, but about one magnetic run in fifty ended in another state."}, "notes": ["The values with spin–orbit coupling rest on a further run, with no atom moved and the spins started along c. All the others leave it out.", "The hull is built from a list of measured and predicted phases of these elements, in the same method. Most of those were relaxed by a learned potential and then loosely by DFT, which in a few left the potential's cell as it was.", "The energies of the metals with a U, and of O₂, F₂ and Cl₂, each have a shift that is fitted to measured formation enthalpies.", "A label such as Cu1 counts that element's sites, in the structure's order.", "In our tests on ten oxides and oxychlorides of divalent Cu, the gap in r²SCAN with a U missed measured ones by 0.4 eV on average, and was from 1.0 too narrow to 0.4 too wide.", "r²SCAN+U can choose the wrong magnetic order, or give one to a crystal that really has none."], "caution": "Some of these results are doubtful; see the notes after them.", "structure": {"cell": {"a": 6.369, "b": 9.556, "c": 12.185, "beta": 93.67}, "sites": [["Cu", "2a", 0, 0, 0], ["Cu", "2b", 0.5, 0, 0], ["Cu", "4e", 0.0221, -0.0006, 0.2806], ["Cu", "4e", 0.2123, 0.7324, 0.6233], ["Cu", "4e", 0.2564, 0.5188, 1.0002], ["Cu", "4e", 0.4658, 0.5222, 0.2245], ["Sn", "4e", 0.2841, 0.2359, 0.8776], ["B", "4e", 0.1893, 0.7238, 0.3668], ["B", "4e", 0.309, 0.2462, 0.1299], ["O", "4e", 0.021, 0.1051, 0.8553], ["O", "4e", 0.0853, 0.1088, 0.4131], ["O", "4e", 0.1702, 0.6568, 0.2662], ["O", "4e", 0.186, 0.6513, 0.4647], ["O", "4e", 0.2188, 0.6336, 0.8667], ["O", "4e", 0.2861, 0.112, 0.6296], ["O", "4e", 0.318, 0.1722, 0.2271], ["O", "4e", 0.317, 0.1655, 0.037], ["O", "4e", 0.4402, 0.6374, 0.0937], ["O", "4e", 0.506, 0.5817, 0.6441]], "relaxed_in": "r²SCAN+U (U = 3 eV on Cu)", "before_relaxation": {"source": "a calculated one from the Open Quantum Materials Database", "space_group": "P2_1/c", "cell": {"a": 6.297, "b": 9.484, "c": 12.213, "beta": 93.49}, "sites": [["Cu", "2a", 0, 0, 0], ["Cu", "2b", 0.5, 0, 0], ["Cu", "4e", 0.0153, 0.0002, 0.2788], ["Cu", "4e", 0.2189, 0.7358, 0.6224], ["Cu", "4e", 0.2575, 0.5173, 0.9993], ["Cu", "4e", 0.4785, 0.5136, 0.2237], ["Sn", "4e", 0.2787, 0.2357, 0.8774], ["B", "4e", 0.1906, 0.7259, 0.3667], ["B", "4e", 0.3038, 0.2428, 0.1299], ["O", "4e", 0.0101, 0.1024, 0.855], ["O", "4e", 0.0744, 0.1064, 0.4151], ["O", "4e", 0.1736, 0.6574, 0.2667], ["O", "4e", 0.1846, 0.6544, 0.4645], ["O", "4e", 0.2234, 0.6296, 0.8649], ["O", "4e", 0.2841, 0.1129, 0.6297], ["O", "4e", 0.3088, 0.1684, 0.2271], ["O", "4e", 0.3107, 0.1623, 0.0368], ["O", "4e", 0.4451, 0.6307, 0.0936], ["O", "4e", 0.4993, 0.5837, 0.644]]}}, "values": {"formation_energy_eV_per_atom": -1.515, "energy_above_hull_meV_per_atom": 22, "band_gap_eV": 1.77, "density_g_per_cm3": 5.55, "volume_Å3_per_atom": 10.28, "magnetic_order": "ferrimagnetic", "kind_of_order_is_decided_in_this_method": false, "net_moment_μB_per_formula_unit": 1.0, "formation_energy_with_spin_orbit_eV_per_atom": -1.514, "band_gap_with_spin_orbit_eV": 1.77, "dimensions_of_bonding": 3, "is_polar": false, "nearest_neighbours_Å": {"B–O": 1.36, "Cu–O": 1.88, "Sn–O": 2.02}, "neighbours": {"Cu1 and Cu3": "6 O (4 at 1.93 to 2.04 and 2 at 2.54 to 2.62 Å) [CuO₆ octahedron, uneven bonds, angles 76 to 104°]", "Cu2": "6 O (2 at 1.92, 2 at 2.03 and 2 at 2.48 Å) [CuO₆ octahedron, uneven bonds, angles 84 to 96°]", "Cu4": "6 O (4 at 1.95 to 2.08 and 2 at 2.36 to 2.45 Å) and 1 Cu at 2.83 Å [CuO₆ octahedron, uneven bonds, angles 72 to 111°]", "Cu5": "6 O (4 at 1.91 to 2.01 and 2 at 2.62 to 2.75 Å) and 1 Cu at 2.83 Å [1 more O at 3.21 Å]", "Cu6": "5 O (4 at 1.88 to 2.05 and 1 at 2.36 Å) [distorted CuO₅ square pyramid; 1 more O at 2.79 Å]", "Sn": "6 O at 2.02 to 2.14 Å [SnO₆ octahedron, angles 77 to 106°]", "B1 and B2": "3 O at 1.36 to 1.38 Å", "O1": "3 Cu (1 at 1.94, 1 at 1.95 and 1 at 2.04 Å) and 1 Sn at 2.09 Å", "O2": "4 Cu (2 at 1.91 to 1.94 and 2 at 2.45 to 2.62 Å) and 1 Sn at 2.02 Å", "O3, O4 and O6": "1 B at 1.36 to 1.38 Å and 3 Cu (2 at 1.93 to 2.08 and 1 at 2.36 to 2.54 Å)", "O5": "1 B at 1.38 Å and 2 Cu at 1.96 and 2.03 Å", "O7 and O8": "1 B at 1.37 to 1.38 Å, 2 Cu (1 at 2.03 to 2.05 and 1 at 2.58 to 2.62 Å) and 1 Sn at 2.05 to 2.06 Å", "O9": "4 Cu (2 at 1.94, 1 at 1.96 and 1 at 2.75 Å) and 1 Sn at 2.14 Å", "O10": "3 Cu (1 at 1.88, 1 at 1.92 and 1 at 2.36 Å) and 1 Sn at 2.02 Å"}, "shortest_distances_of_other_pairs_Å": {"Cu–B": 2.96, "Cu–Sn": 2.99}, "lowest_mixture_of_other_formulas": [{"formula": "CuO", "space_group": "C2/c", "share_of_atoms": 0.444, "formation_energy_eV_per_atom": -0.813, "structure_is_from": "the Materials Project"}, {"formula": "CuB2O4", "space_group": "I-42d", "share_of_atoms": 0.389, "formation_energy_eV_per_atom": -2.182, "structure_is_from": "the Materials Project"}, {"formula": "SnO2", "space_group": "P4_2/mnm", "share_of_atoms": 0.167, "formation_energy_eV_per_atom": -1.968, "structure_is_from": "the Materials Project"}], "energy_above_that_mixture_meV_per_atom": 22}, "notes_on_the_results": {"notes": ["DFT reaches this structure both by itself and after a learned potential has taken the relaxation's first steps. No distortion of lower symmetry was looked for, except any that an order of spins or orbitals brings, so the crystal may be unstable against one.", "Through its 5 to 6 O, each Cu shares edges with 3 to 6 Cu and 1 to 2 Sn, and corners with 2 to 4 Cu (Cu–O–Cu 88 to 166°), 0 to 2 Sn and 2 to 4 B. Through its 6 O, Sn shares edges with 7 Cu, and corners with 4 Cu and 2 B. Through its 3 O, B1 shares corners with 8 Cu. Through its 3 O, B2 shares corners with 7 Cu and 2 Sn.", "The formation energy is relative to Cu's fitted energy, grey Sn, α-rhombohedral B and O₂'s fitted energy.", "No other structure of this formula was found to lie lower.", "The magnetic order is undecided, since the lowest states are too close to rank with confidence.", "Occupations of the d shells' natural orbitals, out of 1 for each spin, with U = 3 eV on Cu: Cu1, majority 1.00 × 3, 0.99 × 2 and minority 1.00 × 3, 0.99, 0.33; Cu2, majority 1.00 × 3, 0.99 × 2 and minority 1.00 × 3, 0.99, 0.32; Cu3, majority 1.00 × 2, 0.99 × 3 and minority 1.00 × 3, 0.99, 0.33; Cu4, majority 1.00 × 3, 0.99 × 2 and minority 1.00 × 3, 0.99, 0.32. Other sites are left out.", "The electrons with a U may settle in several states, and this is the lowest that a search found in this cell.", "Whether the band gap is direct is left open, since the calculated cell is nearly 2 copies of a smaller one, whose bands it folds together."]}, "run_times": {"relaxation_and_ground_state": ["The learned potential PET-MAD, first guess at the structure, which DFT may not use (72 atoms): 18 s on 4 vCPUs (Intel Xeon).", "r²SCAN+U single point, 106 runs: from 14 s (72 atoms, 16 k-points, light settings) to 2.4 min (72 atoms, 60 k-points, spin-polarised) on 16 vCPUs (AMD EPYC), summing to 80 min.", "r²SCAN+U search for the lowest filling of the orbitals, 3 runs (72 atoms, 4 k-points, spin-polarised, light settings): 40 s to 5.4 min each on 16 vCPUs (AMD EPYC), summing to 9.9 min.", "r²SCAN+U relaxation, 4 runs (72 atoms, spin-polarised): from 54 s (12 k-points, 5 steps) to 2.2 min (16 k-points, 7 steps) on 16 vCPUs (AMD EPYC), summing to 5.5 min.", "r²SCAN+U single point with band energies, 3 runs (72 atoms, spin-polarised): from 50 s (12 k-points, bands at 18 k-points) to 1.8 min (60 k-points, bands at 21 k-points) on 16 vCPUs (AMD EPYC), summing to 4.3 min.", "r²SCAN+U+SOC single point with band energies (72 atoms, 12 k-points, bands at 18 k-points): 3.3 min on 16 vCPUs (AMD EPYC).", "Together these used 27 vCPU-hours."]}}